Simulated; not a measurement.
{"film": "organosilicate glass (SiCOH) with one methyl group to three Si", "gas": "HBr", "bond": "Si–CH₃", "reaction": "Si–CH₃ + HBr → Si–Br + CH₄", "method": "Plane-wave PAW DFT in VASP 6.6.1, at Γ, in fixed periodic cells with one molecule and no spin. The learned potential PET-MAD, with D3(BJ), proposed paths from each bond's roomiest sides, chose the bonds that DFT repeats, and chose the optimiser's steps. r²SCAN+rVV10 converged every minimum and saddle on its own forces at 400 eV, and relaxed down both sides of each saddle. Vibrations, and the energies that an outcome or a doubt quotes, are also at those settings. The other energies are single points at those structures, at 600 eV and with harder PAW datasets for most non-metals, in r²SCAN+rVV10, r²SCAN, rev-vdW-DF2 and PBE0-D3(BJ), of which the last three may prefer other structures. The top and the products were also tried as a triplet and with opposed spins, in r²SCAN+rVV10.", "cells": "The film is modelled by 5 periodic cells, with no surface, which were chosen from 12 for a low energy and a wide gap. Each was built from chosen groups, with no dangling bond, by Wooten, Winer and Weaire's bond switching on our own rough springs, at a chosen 1.72 g/cm³, so its chemistry is assumed, and a deposited film has more defects. The learned potential PET-MAD-S 1.6 then relaxed each, with or without a brief anneal, and kept whichever of 60 or more local disturbances lowered it, and r²SCAN+rVV10 relaxed it to zero stress. This record uses 3 of them, with their atoms relaxed again in VASP.", "atoms_in_a_cell": {"Si": 30, "C": 10, "O": 55, "H": 30}, "check_against_measurements": "These reactions missed our check against the literature, which is thin, and covers only H₂O and H₂ at Si–O, Ge–O, Si–Si and Si–N. With zero-point energies, r²SCAN+rVV10's lowest energies of reaction were 0.5 to 1.6 eV under four measured enthalpies, in silica, a sodium silicate and amorphous silicon, with one sign right. That mean error of 1.1 eV, or 530% of their size, misses both our first mark of 35% and the looser 0.3 eV that replaced it. Looking afterwards, we found each measured value between our lowest and typical ones, so these quickly made cells' most strained bonds are probably weaker than those that such measurements see. Only two of three measured orders were right, as H₂ came out harder to free from silicon than from its nitride. Two barriers met their mark of 25% on average, which says little: H₂'s release from silicon was 36% too high, and SiO₂'s typical barrier for H₂O matched a value that a model only extrapolates from the growth of cracks.", "known_errors": "In 14 such reactions of small molecules, all four functionals put the top too low against CCSD(T), by 0.16 to 0.23 eV on average (12 to 18%). So their agreement doesn't bound the error, and a rate may be 10³ to 10⁴ times too high at 25 °C, though tunnelling would raise the true one. Their energies of reaction were 0.03 to 0.05 eV off (4 to 8%). At 26 bonds in films, none of them a sulphide or selenide, our second DFT code agreed in r²SCAN+rVV10 to about 0.01 eV (1 to 2%). So did a 2×2×2 mesh, but for In₂O₃ and silicon's Si–Si, where it was 0.05 to 0.08 eV higher (3 to 13%). The search can miss the molecule's lowest pose near a bond, which leaves a barrier too low. The rest is by the learned potential. In a cell twice as wide, tops moved by 0.05 eV on average (3%) and products by 0.08 eV (13%), mostly down. The choice of random bonds leaves a typical value unsure by about 0.2 eV (11% of a top, and 27% of an energy of reaction), and a lowest value depends on these cells' few most strained bonds. In eight cases of silicon's compounds with no metal, a search with twice the effort moved no lowest or median top or energy of reaction by over 0.07 eV (7% of their mean size).", "definitions": "The molecule H–Y splits across one of the film's bonds M–X, to give M–Y and X–H. Here M is Si, X is C, and Y is the molecule's Br. Energies over the free gas include the strain of making room in a cell of fixed volume, which a surface would spare, and which can outweigh the bonds' own energies in a dense film or for a large molecule. The molecule reacts alone, inside the film. A second molecule, a surface, a charge or a radical can lower the barrier greatly. Other reactions, as where H goes to an atom that isn't bonded to M, weren't searched, and may be easier or end lower. These products too may lie lower once they have moved further apart. The top is the path's highest saddle, and the barrier counts from the lowest minimum found before it, which is usually the intact molecule near the bond or bound to M. Its way through the film to that minimum isn't included, and may be the slower step. The potential also proposed other forms of the molecule and of the products near the path's two ends, and the ways between those and the path weren't followed. The energy of reaction is that of the products' lowest form found, with the molecule that leaves taken to the gas. Where the film relaxed lower once the gas was taken away, energies count from that. Rates are for one bond, by harmonic transition-state theory, with no tunnelling or back reaction. Only the molecule, M, X and X's own H vibrate, none more softly than 60 cm⁻¹. A prefactor goes with the barrier as given, and so holds the zero-point term. The rate at 1 bar is the rate once there times the chance that a molecule is there, in equilibrium with an ideal gas, and free energies have each gas at 1 bar. The film needn't last at these temperatures.", "search": "The cells have 30 such bonds. The potential searched 24 at random, and 6 more whose tops or products were their cell's lowest in a quicker look at the rest. At the random ones it found a saddle at 24. Those counts aren't DFT's.", "summary_eV": {"the lowest top over the free gas": {"r²SCAN+rVV10": 1.31, "r²SCAN": 1.55, "rev-vdW-DF2": 1.3, "PBE0-D3(BJ)": 1.37}, "the barrier at the bond with the lowest top": {"r²SCAN+rVV10": 1.71, "r²SCAN": 1.7, "rev-vdW-DF2": 1.67, "PBE0-D3(BJ)": 1.78}, "the lowest energy of reaction": {"r²SCAN+rVV10": -1.01, "r²SCAN": -0.97, "rev-vdW-DF2": -0.94, "PBE0-D3(BJ)": -0.99}, "a typical top over the free gas": {"r²SCAN+rVV10": 1.7, "r²SCAN": 1.99, "rev-vdW-DF2": 1.73, "PBE0-D3(BJ)": 1.78, "note": "It's over 3 bonds."}, "a typical barrier": {"r²SCAN+rVV10": 1.8, "r²SCAN": 1.81, "rev-vdW-DF2": 1.79, "PBE0-D3(BJ)": 1.87, "note": "It's over 3 bonds."}, "a typical energy of reaction": {"r²SCAN+rVV10": -0.92, "r²SCAN": -0.89, "rev-vdW-DF2": -0.86, "PBE0-D3(BJ)": -0.92, "note": "It's over 3 bonds."}}, "methods_agree_on": {"the sign of the lowest energy of reaction": true, "the sign of a typical energy of reaction": true, "the order of the bonds' tops": true, "the order of their energies of reaction": true}, "bonds": [{"cell": 1, "atoms_M_and_X": [16, 32], "chosen_for": "being typical", "outcome": "The path has one saddle.", "over_the_free_gas_and_the_bare_film_eV": {"before the top": {"r²SCAN+rVV10": 0.06, "r²SCAN": 0.35, "rev-vdW-DF2": 0.11, "PBE0-D3(BJ)": 0.07}, "top": {"r²SCAN+rVV10": 1.65, "r²SCAN": 1.94, "rev-vdW-DF2": 1.68, "PBE0-D3(BJ)": 1.73}, "products": {"r²SCAN+rVV10": -0.93, "r²SCAN": -0.9, "rev-vdW-DF2": -0.86, "PBE0-D3(BJ)": -0.92}}, "barrier_eV": {"r²SCAN+rVV10": 1.59, "r²SCAN": 1.59, "rev-vdW-DF2": 1.57, "PBE0-D3(BJ)": 1.66}, "r²SCAN+rVV10": {"zero-point_energies_to_add_eV": {"before the top": 0.07, "top": 0.04, "products": 0.08}, "top's_imaginary_wavenumber_with_the_rest_of_the_film_held_per_cm": 345, "bare_film": {"M's_neighbours_Å": "O 1.63, O 1.63, O 1.65, C 1.83", "X's_neighbours_Å": "H 1.09, H 1.09, H 1.10, Si 1.83", "angles_at_X_from_M_degrees": [110, 110, 112], "distances_Å": {"M–X": 1.83}, "Bader_charges": {"M": 3.15, "X": -0.78}, "gap_at_Γ_eV": {"r²SCAN+rVV10": 6.2, "PBE0-D3(BJ)": 8.0}}, "before the top": {"distances_Å": {"M–X": 1.84, "M–Y": 3.73, "Y–H": 1.44, "X–H": 2.87}, "Bader_charges": {"M": 3.14, "X": -0.75, "Y": -0.2, "H": 0.21}, "Y's_neighbours_Å": "H 1.44", "gap_at_Γ_eV": {"r²SCAN+rVV10": 5.53, "PBE0-D3(BJ)": 7.15}}, "top": {"distances_Å": {"M–X": 2.16, "M–Y": 2.95, "Y–H": 1.92, "X–H": 1.25}, "Bader_charges": {"M": 3.16, "X": -0.52, "Y": -0.6, "H": 0.08}, "gap_at_Γ_eV": {"r²SCAN+rVV10": 4.23, "PBE0-D3(BJ)": 5.75}}, "products": {"distances_Å": {"M–Y": 2.19}, "Bader_charges": {"M": 3.15, "Y": -0.7}, "Y's_neighbours_Å": "Si 2.19", "gap_at_Γ_eV": {"r²SCAN+rVV10": 5.88, "PBE0-D3(BJ)": 7.51}}, "atoms_about_M_at_the_top_Å": "Si(M) 0.00 0.00 0.00; O 1.36 0.14 0.83; O -0.36 -1.47 -0.55; O -1.30 0.37 0.93; H(H) 0.36 1.09 -1.36; C(X) -0.05 2.05 -0.68; H 0.21 2.28 0.35; H -1.10 2.25 -0.90; Si -2.77 -0.33 0.89; Br(Y) 1.16 -0.02 -2.71; H 0.61 2.63 -1.33; H -0.29 0.91 -5.05", "rates": {"25 °C": {"log10_prefactor_per_s": 13.0, "log10_rate_once_there_per_s": -13.9, "log10_rate_at_1_bar_per_s": -23.5, "its_range_over_the_methods": [-28.4, -23.5], "free_energy_of_reaction_eV": -0.82}, "400 °C": {"log10_prefactor_per_s": 12.8, "log10_rate_once_there_per_s": 0.9, "log10_rate_at_1_bar_per_s": -7.5, "its_range_over_the_methods": [-9.7, -7.5], "free_energy_of_reaction_eV": -0.77}, "900 °C": {"log10_prefactor_per_s": 12.8, "log10_rate_once_there_per_s": 5.9, "log10_rate_at_1_bar_per_s": -1.9, "its_range_over_the_methods": [-3.2, -1.9], "free_energy_of_reaction_eV": -0.69}}}}, {"cell": 1, "atoms_M_and_X": [20, 34], "chosen_for": "being typical", "outcome": "The path has one saddle.", "over_the_free_gas_and_the_bare_film_eV": {"before the top": {"r²SCAN+rVV10": -0.15, "r²SCAN": 0.16, "rev-vdW-DF2": -0.1, "PBE0-D3(BJ)": -0.12}, "top": {"r²SCAN+rVV10": 1.74, "r²SCAN": 2.03, "rev-vdW-DF2": 1.8, "PBE0-D3(BJ)": 1.82}, "products": {"r²SCAN+rVV10": -0.93, "r²SCAN": -0.91, "rev-vdW-DF2": -0.88, "PBE0-D3(BJ)": -0.93}}, "barrier_eV": {"r²SCAN+rVV10": 1.89, "r²SCAN": 1.88, "rev-vdW-DF2": 1.89, "PBE0-D3(BJ)": 1.94}, "r²SCAN+rVV10": {"zero-point_energies_to_add_eV": {"before the top": 0.05, "top": 0.04, "products": 0.08}, "top's_imaginary_wavenumber_with_the_rest_of_the_film_held_per_cm": 396, "bare_film": {"M's_neighbours_Å": "O 1.62, O 1.63, O 1.64, C 1.83", "X's_neighbours_Å": "H 1.09, H 1.10, H 1.10, Si 1.83", "angles_at_X_from_M_degrees": [110, 111, 111], "distances_Å": {"M–X": 1.83}, "Bader_charges": {"M": 3.15, "X": -0.8}, "gap_at_Γ_eV": {"r²SCAN+rVV10": 6.2, "PBE0-D3(BJ)": 8.0}}, "before the top": {"distances_Å": {"M–X": 1.83, "M–Y": 4.09, "Y–H": 1.46, "X–H": 3.0}, "Bader_charges": {"M": 3.15, "X": -0.79, "Y": -0.3, "H": 0.28}, "Y's_neighbours_Å": "H 1.46", "gap_at_Γ_eV": {"r²SCAN+rVV10": 5.64, "PBE0-D3(BJ)": 7.25}}, "top": {"distances_Å": {"M–X": 2.17, "M–Y": 3.03, "Y–H": 1.92, "X–H": 1.26}, "Bader_charges": {"M": 3.16, "X": -0.5, "Y": -0.6, "H": 0.08}, "gap_at_Γ_eV": {"r²SCAN+rVV10": 4.26, "PBE0-D3(BJ)": 5.78}}, "products": {"distances_Å": {"M–Y": 2.2}, "Bader_charges": {"M": 3.14, "Y": -0.71}, "Y's_neighbours_Å": "Si 2.20", "gap_at_Γ_eV": {"r²SCAN+rVV10": 6.06, "PBE0-D3(BJ)": 7.69}}, "atoms_about_M_at_the_top_Å": "Si(M) 0.00 0.00 0.00; O 0.34 -1.56 -0.06; O -0.72 0.36 -1.39; O 1.32 0.84 0.37; H(H) -1.01 0.26 1.46; C(X) -1.32 1.39 1.01; H -0.79 2.09 0.35; H -2.36 1.28 0.71; H -1.22 1.78 2.03; Si 2.65 0.54 1.27; Br(Y) -0.81 -1.24 2.65; H -2.77 0.63 3.40; H -3.25 -2.23 2.70", "rates": {"25 °C": {"log10_prefactor_per_s": 12.7, "log10_rate_once_there_per_s": -19.3, "log10_rate_at_1_bar_per_s": -24.9, "its_range_over_the_methods": [-29.9, -24.9], "free_energy_of_reaction_eV": -0.83}, "400 °C": {"log10_prefactor_per_s": 12.7, "log10_rate_once_there_per_s": -1.5, "log10_rate_at_1_bar_per_s": -8.2, "its_range_over_the_methods": [-10.4, -8.2], "free_energy_of_reaction_eV": -0.79}, "900 °C": {"log10_prefactor_per_s": 12.6, "log10_rate_once_there_per_s": 4.5, "log10_rate_at_1_bar_per_s": -2.3, "its_range_over_the_methods": [-3.6, -2.3], "free_energy_of_reaction_eV": -0.71}}}}, {"cell": 2, "atoms_M_and_X": [13, 31], "chosen_for": "a low top", "outcome": "The path has one saddle.", "over_the_free_gas_and_the_bare_film_eV": {"before the top": {"r²SCAN+rVV10": -0.4, "r²SCAN": -0.15, "rev-vdW-DF2": -0.37, "PBE0-D3(BJ)": -0.41}, "top": {"r²SCAN+rVV10": 1.31, "r²SCAN": 1.55, "rev-vdW-DF2": 1.3, "PBE0-D3(BJ)": 1.37}, "products": {"r²SCAN+rVV10": -0.98, "r²SCAN": -0.95, "rev-vdW-DF2": -0.91, "PBE0-D3(BJ)": -0.97}}, "barrier_eV": {"r²SCAN+rVV10": 1.71, "r²SCAN": 1.7, "rev-vdW-DF2": 1.67, "PBE0-D3(BJ)": 1.78}, "r²SCAN+rVV10": {"zero-point_energies_to_add_eV": {"before the top": 0.05, "top": 0.08, "products": 0.08}, "top's_imaginary_wavenumber_with_the_rest_of_the_film_held_per_cm": 181, "bare_film": {"M's_neighbours_Å": "O 1.62, O 1.63, O 1.63, C 1.84", "X's_neighbours_Å": "H 1.09, H 1.09, H 1.10, Si 1.84", "angles_at_X_from_M_degrees": [111, 111, 111], "distances_Å": {"M–X": 1.84}, "Bader_charges": {"M": 3.16, "X": -0.71}, "gap_at_Γ_eV": {"r²SCAN+rVV10": 6.16, "PBE0-D3(BJ)": 7.95}}, "before the top": {"distances_Å": {"M–X": 1.83, "M–Y": 4.15, "Y–H": 1.45, "X–H": 3.95}, "Bader_charges": {"M": 3.16, "X": -0.79, "Y": -0.26, "H": 0.25}, "Y's_neighbours_Å": "H 1.45", "gap_at_Γ_eV": {"r²SCAN+rVV10": 5.7, "PBE0-D3(BJ)": 7.33}}, "top": {"distances_Å": {"M–X": 2.31, "M–Y": 3.01, "Y–H": 2.15, "X–H": 1.18}, "Bader_charges": {"M": 3.17, "X": -0.28, "Y": -0.7, "H": -0.05}, "gap_at_Γ_eV": {"r²SCAN+rVV10": 3.86, "PBE0-D3(BJ)": 5.4}}, "products": {"distances_Å": {"M–Y": 2.2}, "Bader_charges": {"M": 3.16, "Y": -0.71}, "Y's_neighbours_Å": "Si 2.20", "gap_at_Γ_eV": {"r²SCAN+rVV10": 5.89, "PBE0-D3(BJ)": 7.51}}, "atoms_about_M_at_the_top_Å": "Si(M) 0.00 0.00 0.00; O -0.91 1.29 0.14; O -0.21 -1.30 0.89; O 1.51 0.57 0.12; H(H) -0.34 -0.57 -1.67; C(X) 0.76 -0.72 -2.06; H 1.41 -1.39 -1.51; H 1.24 0.21 -2.37; Br(Y) -2.46 -0.87 -1.49; H 0.34 -1.26 -2.92", "rates": {"25 °C": {"log10_prefactor_per_s": 12.1, "log10_rate_once_there_per_s": -16.8, "log10_rate_at_1_bar_per_s": -18.1, "its_range_over_the_methods": [-22.2, -17.9], "free_energy_of_reaction_eV": -0.86}, "400 °C": {"log10_prefactor_per_s": 12.5, "log10_rate_once_there_per_s": -0.3, "log10_rate_at_1_bar_per_s": -4.9, "its_range_over_the_methods": [-6.7, -4.8], "free_energy_of_reaction_eV": -0.81}, "900 °C": {"log10_prefactor_per_s": 12.6, "log10_rate_once_there_per_s": 5.2, "log10_rate_at_1_bar_per_s": -0.3, "its_range_over_the_methods": [-1.4, -0.3], "free_energy_of_reaction_eV": -0.71}}}}, {"cell": 2, "atoms_M_and_X": [14, 38], "chosen_for": "a low top", "outcome": "The path has one saddle.", "over_the_free_gas_and_the_bare_film_eV": {"before the top": {"r²SCAN+rVV10": -0.23, "r²SCAN": 0.01, "rev-vdW-DF2": -0.2, "PBE0-D3(BJ)": -0.25}, "top": {"r²SCAN+rVV10": 1.38, "r²SCAN": 1.63, "rev-vdW-DF2": 1.39, "PBE0-D3(BJ)": 1.45}, "products": {"r²SCAN+rVV10": -0.92, "r²SCAN": -0.89, "rev-vdW-DF2": -0.85, "PBE0-D3(BJ)": -0.91}}, "barrier_eV": {"r²SCAN+rVV10": 1.61, "r²SCAN": 1.62, "rev-vdW-DF2": 1.59, "PBE0-D3(BJ)": 1.7}, "r²SCAN+rVV10": {"zero-point_energies_to_add_eV": {"before the top": 0.05, "top": 0.07, "products": 0.08}, "top's_imaginary_wavenumber_with_the_rest_of_the_film_held_per_cm": 248, "bare_film": {"M's_neighbours_Å": "O 1.62, O 1.62, O 1.63, C 1.83", "X's_neighbours_Å": "H 1.09, H 1.09, H 1.10, Si 1.83", "angles_at_X_from_M_degrees": [110, 110, 112], "distances_Å": {"M–X": 1.83}, "Bader_charges": {"M": 3.17, "X": -0.77}, "gap_at_Γ_eV": {"r²SCAN+rVV10": 6.16, "PBE0-D3(BJ)": 7.95}}, "before the top": {"distances_Å": {"M–X": 1.83, "M–Y": 4.18, "Y–H": 1.43, "X–H": 2.85}, "Bader_charges": {"M": 3.16, "X": -0.76, "Y": -0.2, "H": 0.19}, "Y's_neighbours_Å": "H 1.43", "gap_at_Γ_eV": {"r²SCAN+rVV10": 6.01, "PBE0-D3(BJ)": 7.64}}, "top": {"distances_Å": {"M–X": 2.19, "M–Y": 3.01, "Y–H": 2.01, "X–H": 1.22}, "Bader_charges": {"M": 3.18, "X": -0.44, "Y": -0.66, "H": 0.03}, "gap_at_Γ_eV": {"r²SCAN+rVV10": 4.24, "PBE0-D3(BJ)": 5.79}}, "products": {"distances_Å": {"M–Y": 2.2}, "Bader_charges": {"M": 3.17, "Y": -0.71}, "Y's_neighbours_Å": "Si 2.20", "gap_at_Γ_eV": {"r²SCAN+rVV10": 6.13, "PBE0-D3(BJ)": 7.79}}, "atoms_about_M_at_the_top_Å": "Si(M) 0.00 0.00 0.00; O -0.83 -0.17 -1.35; O 1.58 -0.17 -0.11; O -0.37 -1.05 1.16; H(H) -0.40 1.69 0.40; C(X) -1.39 1.35 1.03; H -2.10 0.57 0.76; H -1.14 1.32 2.09; Br(Y) 0.91 2.80 -0.66; H -1.83 2.30 0.74; H 0.64 2.19 -3.45; H -1.25 4.10 2.10; H 1.39 5.12 -2.42", "rates": {"25 °C": {"log10_prefactor_per_s": 12.1, "log10_rate_once_there_per_s": -15.2, "log10_rate_at_1_bar_per_s": -19.3, "its_range_over_the_methods": [-23.6, -19.3], "free_energy_of_reaction_eV": -0.8}, "400 °C": {"log10_prefactor_per_s": 12.1, "log10_rate_once_there_per_s": 0.0, "log10_rate_at_1_bar_per_s": -5.7, "its_range_over_the_methods": [-7.6, -5.7], "free_energy_of_reaction_eV": -0.75}, "900 °C": {"log10_prefactor_per_s": 12.1, "log10_rate_once_there_per_s": 5.2, "log10_rate_at_1_bar_per_s": -1.0, "its_range_over_the_methods": [-2.1, -1.0], "free_energy_of_reaction_eV": -0.65}}}}, {"cell": 2, "atoms_M_and_X": [25, 33], "chosen_for": "being typical", "outcome": "The path has one saddle. The barrier counts from another minimum of the molecule's, which lies 0.02 eV under the path's start.", "over_the_free_gas_and_the_bare_film_eV": {"before the top": {"r²SCAN+rVV10": -0.2, "r²SCAN": 0.03, "rev-vdW-DF2": -0.19, "PBE0-D3(BJ)": -0.22}, "top": {"r²SCAN+rVV10": 1.71, "r²SCAN": 1.98, "rev-vdW-DF2": 1.71, "PBE0-D3(BJ)": 1.79}, "products": {"r²SCAN+rVV10": -0.91, "r²SCAN": -0.88, "rev-vdW-DF2": -0.84, "PBE0-D3(BJ)": -0.91}}, "barrier_eV": {"r²SCAN+rVV10": 1.91, "r²SCAN": 1.96, "rev-vdW-DF2": 1.9, "PBE0-D3(BJ)": 2.01}, "r²SCAN+rVV10": {"zero-point_energies_to_add_eV": {"before the top": 0.05, "top": 0.05, "products": 0.07}, "top's_imaginary_wavenumber_with_the_rest_of_the_film_held_per_cm": 292, "bare_film": {"M's_neighbours_Å": "O 1.62, O 1.63, O 1.63, C 1.83", "X's_neighbours_Å": "H 1.09, H 1.09, H 1.09, Si 1.83", "angles_at_X_from_M_degrees": [109, 111, 112], "distances_Å": {"M–X": 1.83}, "Bader_charges": {"M": 3.16, "X": -0.74}, "gap_at_Γ_eV": {"r²SCAN+rVV10": 6.16, "PBE0-D3(BJ)": 7.95}}, "before the top": {"distances_Å": {"M–X": 1.83, "M–Y": 4.64, "Y–H": 1.43, "X–H": 4.02}, "Bader_charges": {"M": 3.16, "X": -0.77, "Y": -0.16, "H": 0.17}, "Y's_neighbours_Å": "H 1.43", "gap_at_Γ_eV": {"r²SCAN+rVV10": 5.76, "PBE0-D3(BJ)": 7.39}}, "top": {"distances_Å": {"M–X": 2.21, "M–Y": 2.92, "Y–H": 2.0, "X–H": 1.22}, "Bader_charges": {"M": 3.17, "X": -0.41, "Y": -0.62, "H": 0.03}, "gap_at_Γ_eV": {"r²SCAN+rVV10": 4.15, "PBE0-D3(BJ)": 5.68}}, "products": {"distances_Å": {"M–Y": 2.19}, "Bader_charges": {"M": 3.16, "Y": -0.71}, "Y's_neighbours_Å": "Si 2.19", "gap_at_Γ_eV": {"r²SCAN+rVV10": 6.03, "PBE0-D3(BJ)": 7.68}}, "atoms_about_M_at_the_top_Å": "Si(M) 0.00 0.00 0.00; O -1.50 0.53 -0.04; O 0.61 0.01 1.47; O 0.86 0.91 -1.04; H(H) 0.01 -1.72 -0.46; C(X) 1.12 -1.65 -0.96; H 1.96 -1.22 -0.41; H 1.12 -1.37 -2.01; Br(Y) -1.53 -2.41 0.62; H 1.14 -2.73 -0.83; H 0.78 -3.07 2.37; H -1.93 -2.68 -2.20; H 3.49 -2.53 -1.31; H -0.62 -3.82 -2.47", "rates": {"25 °C": {"log10_prefactor_per_s": 12.1, "log10_rate_once_there_per_s": -20.2, "log10_rate_at_1_bar_per_s": -24.5, "its_range_over_the_methods": [-29.2, -24.5], "free_energy_of_reaction_eV": -0.81}, "400 °C": {"log10_prefactor_per_s": 12.2, "log10_rate_once_there_per_s": -2.2, "log10_rate_at_1_bar_per_s": -7.9, "its_range_over_the_methods": [-9.9, -7.9], "free_energy_of_reaction_eV": -0.78}, "900 °C": {"log10_prefactor_per_s": 12.1, "log10_rate_once_there_per_s": 3.9, "log10_rate_at_1_bar_per_s": -2.1, "its_range_over_the_methods": [-3.2, -2.1], "free_energy_of_reaction_eV": -0.7}}}}, {"cell": 3, "atoms_M_and_X": [16, 38], "chosen_for": "low products", "outcome": "The path has one saddle. The barrier counts from another minimum of the molecule's, which lies 0.11 eV under the path's start.", "over_the_free_gas_and_the_bare_film_eV": {"before the top": {"r²SCAN+rVV10": -0.44, "r²SCAN": -0.22, "rev-vdW-DF2": -0.47, "PBE0-D3(BJ)": -0.48}, "top": {"r²SCAN+rVV10": 1.6, "r²SCAN": 1.92, "rev-vdW-DF2": 1.64, "PBE0-D3(BJ)": 1.7}, "products": {"r²SCAN+rVV10": -1.01, "r²SCAN": -0.97, "rev-vdW-DF2": -0.94, "PBE0-D3(BJ)": -0.99}}, "barrier_eV": {"r²SCAN+rVV10": 2.05, "r²SCAN": 2.14, "rev-vdW-DF2": 2.12, "PBE0-D3(BJ)": 2.18}, "r²SCAN+rVV10": {"zero-point_energies_to_add_eV": {"before the top": 0.04, "top": 0.09, "products": 0.08}, "top's_imaginary_wavenumber_with_the_rest_of_the_film_held_per_cm": 166, "bare_film": {"M's_neighbours_Å": "O 1.62, O 1.63, O 1.63, C 1.84", "X's_neighbours_Å": "H 1.09, H 1.09, H 1.10, Si 1.84", "angles_at_X_from_M_degrees": [111, 111, 111], "distances_Å": {"M–X": 1.84}, "Bader_charges": {"M": 3.16, "X": -0.76}, "gap_at_Γ_eV": {"r²SCAN+rVV10": 6.27, "PBE0-D3(BJ)": 8.08}}, "before the top": {"distances_Å": {"M–X": 1.84, "M–Y": 7.19, "Y–H": 1.43, "X–H": 6.52}, "Bader_charges": {"M": 3.16, "X": -0.76, "Y": -0.19, "H": 0.18}, "Y's_neighbours_Å": "H 1.43", "gap_at_Γ_eV": {"r²SCAN+rVV10": 5.79, "PBE0-D3(BJ)": 7.46}}, "top": {"distances_Å": {"M–X": 2.33, "M–Y": 3.25, "Y–H": 2.1, "X–H": 1.19}, "Bader_charges": {"M": 3.16, "X": -0.29, "Y": -0.68, "H": -0.07}, "gap_at_Γ_eV": {"r²SCAN+rVV10": 3.34, "PBE0-D3(BJ)": 4.89}}, "products": {"distances_Å": {"M–Y": 2.21}, "Bader_charges": {"M": 3.15, "Y": -0.71}, "Y's_neighbours_Å": "Si 2.21", "gap_at_Γ_eV": {"r²SCAN+rVV10": 5.94, "PBE0-D3(BJ)": 7.58}}, "atoms_about_M_at_the_top_Å": "Si(M) 0.00 0.00 0.00; O 1.05 -1.08 -0.51; O -1.46 -0.43 -0.45; O 0.27 1.51 -0.46; H(H) 0.17 -0.03 1.80; C(X) 1.21 0.54 1.91; H 2.05 0.44 1.23; H 0.96 1.58 2.13; H 1.42 -0.02 2.82; Br(Y) -1.50 -0.87 2.75; H -1.06 -2.97 0.85; H -3.83 -2.09 2.26", "rates": {"25 °C": {"log10_prefactor_per_s": 11.2, "log10_rate_once_there_per_s": -23.4, "log10_rate_at_1_bar_per_s": -23.8, "its_range_over_the_methods": [-28.8, -23.8], "free_energy_of_reaction_eV": -0.89}, "400 °C": {"log10_prefactor_per_s": 11.5, "log10_rate_once_there_per_s": -3.8, "log10_rate_at_1_bar_per_s": -7.6, "its_range_over_the_methods": [-9.9, -7.6], "free_energy_of_reaction_eV": -0.85}, "900 °C": {"log10_prefactor_per_s": 11.6, "log10_rate_once_there_per_s": 2.8, "log10_rate_at_1_bar_per_s": -2.1, "its_range_over_the_methods": [-3.4, -2.1], "free_energy_of_reaction_eV": -0.76}}}}], "run_times": ["r²SCAN+rVV10 relaxation of the film alone, in VASP, 3 runs (125 atoms): 247 to 296 s each on 16 vCPUs (AMD EPYC, Intel Xeon).", "a search for the reaction's paths with the learned potential PET-MAD and D3(BJ), 3 runs (127 atoms): 3,236 to 3,979 s each on 8 vCPUs (AMD EPYC).", "r²SCAN+rVV10 search for the saddle and its two sides, in VASP, with the learned potential PET-MAD choosing the steps, 6 runs (127 atoms): 2,059 to 4,845 s each on 16 vCPUs (AMD EPYC, Intel Xeon).", "r²SCAN+rVV10 relaxation of the products, in VASP, with the learned potential PET-MAD choosing the steps, 12 runs (122 atoms): 180 to 399 s each on 16 vCPUs (AMD EPYC, Intel Xeon).", "single points in r²SCAN+rVV10, then rev-vdW-DF2, then r²SCAN, then PBE0-D3(BJ), in VASP, 23 runs (2 to 127 atoms): 166 to 1,884 s each on 16 vCPUs (AMD EPYC, Intel Xeon).", "r²SCAN+rVV10 vibrations of the reacting atoms, by finite differences, in VASP, 24 runs (122 to 127 atoms): 633 to 2,482 s each on 16 vCPUs (AMD EPYC, Intel Xeon).", "r²SCAN+rVV10 single points with no spin, opposed spins and as a triplet, in VASP, 12 runs (122 to 127 atoms): 397 to 995 s each on 16 vCPUs (AMD EPYC, Intel Xeon).", "r²SCAN+rVV10 relaxation of the film once the gas is taken out, in VASP, with the learned potential PET-MAD choosing the steps, 6 runs (125 atoms): 276 to 376 s each on 16 vCPUs (AMD EPYC, Intel Xeon).", "r²SCAN+rVV10 relaxation and vibrations of the free gas, in VASP, 2 runs (2 to 5 atoms): 370 to 632 s each on 16 vCPUs (AMD EPYC, Intel Xeon)."]}